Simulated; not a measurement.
{"formula": "Na2LiSrBr5", "space_group": "Cmc2_1", "property": "relaxed structure and formation energy", "method": {"name": "r²SCAN+rVV10", "program": "dft"}, "notes": ["The hull is built from a list of measured and predicted phases of these elements, in the same method. Most of those were relaxed by a learned potential and then loosely by DFT, which in a few left the potential's cell as it was.", "A label such as Na1 counts that element's sites, in the structure's order.", "The formation energy is relative to bcc Na, bcc Li, fcc Sr (ferromagnetic in r²SCAN+rVV10, unlike the real metal; the moments lower that metal by about 8 meV per Sr atom) and solid Br₂.", "Our list of phases has no other structure of this formula, so none was compared.", "The gap of a halide in r²SCAN+rVV10 is typically 25 to 35% too narrow, by our tests."], "caution": "Some of these results are doubtful; see the notes after them.", "structure": {"cell": {"a": 4.239, "b": 19.241, "c": 12.911}, "sites": [["Na", "4a", 0, 0.0721, 0], ["Na", "4a", 0, 0.1064, 0.323], ["Li", "4a", 0, 0.4362, 0.227], ["Sr", "4a", 0, 0.2105, 0.6155], ["Br", "4a", 0, 0.0509, 0.6288], ["Br", "4a", 0, 0.3085, 0.2784], ["Br", "4a", 0, 0.3049, 0.952], ["Br", "4a", 0, 0.367, 0.6405], ["Br", "4a", 0, 0.5019, 0.3865]], "relaxed_in": "r²SCAN+rVV10", "before_relaxation": {"source": "a calculated one from the Alexandria database", "space_group": "Cmc2_1", "cell": {"a": 4.307, "b": 19.568, "c": 13.611}, "sites": [["Na", "4a", 0, 0.0587, 0], ["Na", "4a", 0, 0.1063, 0.3058], ["Li", "4a", 0, 0.4256, 0.2244], ["Sr", "4a", 0, 0.2159, 0.5946], ["Br", "4a", 0, 0.0588, 0.6279], ["Br", "4a", 0, 0.2956, 0.2506], ["Br", "4a", 0, 0.3054, 0.94], ["Br", "4a", 0, 0.3714, 0.6259], ["Br", "4a", 0, 0.4991, 0.3724]]}}, "values": {"formation_energy_eV_per_atom": -1.92, "energy_above_hull_meV_per_atom": 77, "cohesive_energy_eV_per_atom": 3.39, "band_gap_eV": 4.5, "gap_is_direct": true, "least_direct_gap_eV": 4.5, "density_g_per_cm3": 3.41, "volume_Å3_per_atom": 29.25, "magnetic_order": "none", "dimensions_of_bonding": 3, "is_polar": true, "nearest_neighbours_Å": {"Li–Br": 2.42, "Na–Br": 2.89, "Sr–Br": 3.01}, "neighbours": {"Na1": "5 Br (1 at 2.89, 2 at 2.94 and 2 at 3.03 Å) [NaBr₅ square pyramid]", "Na2": "6 Br (2 at 3.03, 2 at 3.19 and 2 at 3.21 Å) [NaBr₆ trigonal prism]", "Li": "4 Br (1 at 2.42, 2 at 2.48 and 1 at 2.55 Å) [LiBr₄ tetrahedron, angles 103 to 117°]", "Sr": "6 Br (4 at 3.01, 1 at 3.03 and 1 at 3.08 Å) [SrBr₆ octahedron, angles 81 to 100°]", "Br1": "2 Li at 2.48 Å (117° apart), 1 Na at 2.89 Å and 1 Sr at 3.08 Å", "Br2": "1 Li at 2.55 Å and 2 Sr at 3.01 Å", "Br3": "2 Sr at 3.01 Å and 2 Na at 3.19 Å", "Br4": "4 Na (2 at 3.03 and 2 at 3.21 Å) and 1 Sr at 3.03 Å", "Br5": "1 Li at 2.42 Å and 4 Na (2 at 2.94 and 2 at 3.03 Å)"}, "shortest_distances_of_other_pairs_Å": {"Li–Sr": 3.81}, "lowest_mixture_of_other_formulas": [{"formula": "LiSrBr3", "space_group": "Pnma", "share_of_atoms": 0.556, "formation_energy_eV_per_atom": -2.155, "structure_is_from": "our own calculations"}, {"formula": "NaBr", "space_group": "Fm-3m", "share_of_atoms": 0.444, "formation_energy_eV_per_atom": -1.8, "structure_is_from": "the Materials Project"}], "energy_above_that_mixture_meV_per_atom": 77}, "notes_on_the_results": {"notes": ["DFT reaches this structure both by itself and after a learned potential has taken the relaxation's first steps. No distortion of lower symmetry was looked for, except any that an order of spins or orbitals brings, so the crystal may be unstable against one.", "The crystal's relaxation moved far from the starting structure.", "Through its 5 Br, Na1 shares edges with 4 Na, and corners with 4 Na (Na–Br–Na 147 to 163°), 4 Li and 3 Sr. Through its 6 Br, Na2 shares faces with 2 Na, edges with 2 Na and 1 Sr, and corners with 4 Na (Na–Br–Na 147 to 163°), 2 Li and 4 Sr. Through its 4 Br, Li shares edges with 2 Sr, and corners with 6 Na and 2 Li (Li–Br–Li 117°). Through its 6 Br, Sr shares edges with 1 Na, 2 Li and 2 Sr, and corners with 7 Na.", "No moments survive from a start with parallel spins.", "The band gap is direct, at Γ."], "on_the_method": {"known_error": "On compounds with a large volume per atom in our tests, it missed measured formation enthalpies by 0.06 eV per atom and volumes by 1.7% on average. Its competing phases and elements may have used any of our builds. Put on one zero, their energies agreed within 0.13 meV per atom in nine of ten, but about one magnetic run in fifty ended in another state."}}, "run_times": {"relaxation_and_ground_state": ["The learned potential PET-MAD, first guess at the structure, which DFT may not use (18 atoms): 9 s on 4 vCPUs (Intel Xeon).", "r²SCAN+rVV10 single point, 2 runs (18 atoms, 20 k-points, spin-polarised): 49 to 52 s each on 4 vCPUs (Intel Xeon).", "r²SCAN+rVV10 single point (18 atoms, 80 k-points): 23 s on 16 vCPUs (Intel Xeon).", "r²SCAN+rVV10 relaxation (18 atoms, 20 k-points, 7 steps): 20 s on 16 vCPUs (Intel Xeon).", "r²SCAN+rVV10 relaxation (18 atoms, 10 k-points, 5 steps): 34 s on 4 vCPUs (Intel Xeon).", "r²SCAN+rVV10 single point with band energies (18 atoms, 20 k-points, bands at 48 k-points): 18 s on 16 vCPUs (Intel Xeon).", "r²SCAN+rVV10 single point with band energies (18 atoms, 20 k-points, bands at 5 k-points): 35 s on 4 vCPUs (Intel Xeon).", "Together these used 28 vCPU-minutes."]}}